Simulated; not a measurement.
{"formula": "Y2Rh2In3", "space_group": "C2/m", "property": "Bader charges", "method": {"name": "r²SCAN, with Bader's analysis of the density", "program": "our DFT code", "known_error": "In our tests on over 100 crystals, our DFT code's and VASP's mean charges of an element differed by 0.01 e in the median, and by about 0.3 e at most, in perchlorates, where our DFT code's match a calculation with all the electrons."}, "notes": ["Sites are numbered by element in the order of the structure's list, and are given only where an element's atoms differ by 0.05 e or more.", "A Bader charge is not an oxidation state: in a salt it's usually smaller, and in an alloy it also counts how the atoms share the space.", "Our own script averages the atoms' charges, and gives any maximum of the density on a bond between two like atoms of a non-metal or metalloid to those atoms.", "Electrons between the atoms, as in an electride, count as an atom's unless the density has a maximum there."], "structure": {"cell": {"a": 10.06, "b": 4.388, "c": 7.36, "beta": 111.71}, "sites": [["Y", "4i", 0.3524, 0, 0.2108], ["Rh", "4i", 0.3581, 0, 0.8064], ["In", "2a", 0, 0, 0], ["In", "4i", 0.1327, 0, 0.449]], "relaxed_in": "r²SCAN", "starting_structure": "a calculated one from the Alexandria database"}, "values": {"mean_charges_e": {"Y": 1.65, "Rh": -1.45, "In": -0.13}, "charges_of_unlike_sites_e": {"In1": 0.02, "In2": -0.21}, "mean_basin_volumes_Å3": {"Y": 16.4, "Rh": 24.5, "In": 23.0}}, "ground_state": {"method": "r²SCAN", "program": "our DFT code", "energy_above_hull_meV_per_atom": 24, "magnetic_order": "none"}, "run_times": {"this_property": ["Our DFT code, r²SCAN single point with Bader charges (7 atoms, 576 k-points): 34 s on 4 vCPUs (AMD EPYC)."]}}